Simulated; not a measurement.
{"formula": "Mg14CdZnO16", "space_group": "Pmmm", "property": "dielectric response", "method": {"name": "r²SCAN perturbation theory, at 0 K", "program": "dft", "known_error": "In our tests against measurements, in r²SCAN, electronic permittivities of main-group and closed-shell compounds were typically 4% too high (65 crystals), and static ones under 20 were 4% off (85, mostly measured at room temperature)."}, "notes": ["But for a few atoms, the crystal's cell is nearly 16 copies of a smaller one. The smaller cell's bands and phonon branches are folded into this one's zone, so a gap may be direct, or a state or mode lie at Γ, only by that folding.", "The indices and the reflectance, at normal incidence, hold well below the gap and above the vibrations, and the polarisability is by Clausius and Mossotti's relation. A single permittivity is a mean over directions, and the single index and the reflectance follow from the mean electronic permittivity. The principal indices are listed lowest first, and the birefringence is their spread.", "Tensors have x along a and y in the plane of a and b, and a Born tensor is that of the atom at its site's listed position, with a row for each direction of the field. An element's sites are numbered in the structure's order.", "The listed frequencies are harmonic, at Γ and transverse, with each degenerate set given once. Stability away from Γ wasn't calculated.", "The remaining notes are on the crystal's structure and ground state.", "The gap in r²SCAN is typically 20 to 30% too narrow, by our tests."], "values": {"static_permittivity": 11.7, "electronic_permittivity": 3.24, "ionic_permittivity": 8.42, "refractive_index": 1.8, "principal_refractive_indices": [1.79, 1.804, 1.807], "birefringence": 0.018, "reflectance_below_the_gap": 0.082, "electronic_polarisability_Å3_per_formula_unit": 31.5, "static_permittivity_tensor": [[12.0, 0, 0], [0, 11.2, 0], [0, 0, 11.8]], "electronic_permittivity_tensor": [[3.27, 0, 0], [0, 3.25, 0], [0, 0, 3.2]], "born_charges_e": [{"site": "Mg1", "mean": 2.02, "tensor": [[1.97, 0, 0], [0, 1.96, 0], [0, 0, 2.12]]}, {"site": "Mg2", "mean": 2.01, "tensor": [[1.97, 0, 0], [0, 1.97, 0], [0, 0, 2.1]]}, {"site": "Mg3", "mean": 2.03, "tensor": [[2.01, 0, 0], [0, 2.01, 0], [0, 0, 2.07]]}, {"site": "Mg4", "mean": 1.99, "tensor": [[2.03, 0, 0], [0, 2.03, 0], [0, 0, 1.91]]}, {"site": "Mg5", "mean": 2.0, "tensor": [[2.02, 0, 0], [0, 1.96, 0], [0, 0, 2.02]]}, {"site": "Mg6", "mean": 2.01, "tensor": [[2.02, 0, 0], [0, 2.01, 0], [0, 0, 2.02]]}, {"site": "Mg7", "mean": 2.01, "tensor": [[1.99, 0, 0], [0, 2.02, 0], [0, -0.01, 2.02]]}, {"site": "Cd", "mean": 2.21, "tensor": [[2.28, 0, 0], [0, 2.25, 0], [0, 0, 2.1]]}, {"site": "Zn", "mean": 2.27, "tensor": [[2.34, 0, 0], [0, 2.33, 0], [0, 0, 2.13]]}, {"site": "O1", "mean": -2.03, "tensor": [[-2.01, 0, 0], [0, -1.97, 0], [0, 0, -2.1]]}, {"site": "O2", "mean": -2.05, "tensor": [[-2.39, 0, 0], [0, -1.94, 0], [0, 0, -1.83]]}, {"site": "O3", "mean": -2.03, "tensor": [[-2.01, 0, 0], [0, -1.99, 0], [0, 0, -2.1]]}, {"site": "O4", "mean": -2.1, "tensor": [[-2.47, 0, 0], [0, -1.98, 0], [0, 0, -1.84]]}, {"site": "O5", "mean": -2.03, "tensor": [[-1.99, 0, 0], [0, -2.0, 0], [0, 0, -2.1]]}, {"site": "O6", "mean": -2.08, "tensor": [[-1.97, 0, 0], [0, -2.43, 0], [0, 0, -1.83]]}, {"site": "O7", "mean": -2.05, "tensor": [[-1.98, 0, 0], [0, -1.95, 0], [0, 0, -2.22]]}, {"site": "O8", "mean": -2.06, "tensor": [[-1.97, 0, 0], [0, -1.99, 0], [0, 0, -2.22]]}, {"site": "O9", "mean": -1.99, "tensor": [[-1.99, 0, 0], [0, -1.99, 0], [0, 0.01, -1.99]]}], "infrared_active_frequencies_cm-1": [125, 129, 139, 153, 167, 213, 241, 246, 249, 250, 277, 278, 280, 281, 289, 294, 307, 319, 324, 326, 330, 335, 344, 352, 364, 367, 368, 373, 375, 383, 390, 392, 393, 399, 404, 404, 411, 418, 419, 439, 444, 453, 453, 460, 477, 512, 518, 526, 543, 565, 565, 575, 595, 600, 647], "permittivity_that_each_adds": [0.01, 0.01, 0.08, 0.1, 0.31, 0.0, 0.0, 0.07, 0.01, 0.06, 0.0, 0.0, 0.0, 0.0, 0.22, 0.26, 0.01, 0.44, 0.0, 0.32, 0.02, 0.09, 0.01, 2.17, 0.91, 0.14, 1.44, 0.32, 0.73, 0.02, 0.27, 0.01, 0.07, 0.01, 0.02, 0.0, 0.02, 0.0, 0.0, 0.0, 0.0, 0.0, 0.0, 0.0, 0.0, 0.0, 0.01, 0.0, 0.07, 0.02, 0.0, 0.09, 0.02, 0.0, 0.04], "other_optical_frequencies_cm-1": [208, 210, 210, 213, 242, 250, 306, 307, 309, 312, 313, 326, 327, 331, 357, 358, 358, 360, 367, 377, 378, 380, 400, 407, 409, 414, 416, 429, 447, 467, 472, 472, 473, 482, 574, 604, 634, 641], "highest_polar_longitudinal_frequency_cm-1": 709}, "structure": {"cell": {"a": 4.261, "b": 8.492, "c": 8.517}, "sites": [["Mg", "1a", 0, 0, 0], ["Mg", "1e", 0, 0.5, 0], ["Mg", "2o", 0.5, 0.2507, 0], ["Mg", "2p", 0.5, 0.2558, 0.5], ["Mg", "2s", 0.5, 0, 0.2448], ["Mg", "2t", 0.5, 0.5, 0.2494], ["Mg", "4u", 0, 0.2529, 0.2471], ["Cd", "1c", 0, 0, 0.5], ["Zn", "1g", 0, 0.5, 0.5], ["O", "1b", 0.5, 0, 0], ["O", "1d", 0.5, 0, 0.5], ["O", "1f", 0.5, 0.5, 0], ["O", "1h", 0.5, 0.5, 0.5], ["O", "2m", 0, 0.2517, 0], ["O", "2n", 0, 0.264, 0.5], ["O", "2q", 0, 0, 0.2352], ["O", "2r", 0, 0.5, 0.2429], ["O", "4v", 0.5, 0.2497, 0.251]], "relaxed_in": "r²SCAN", "starting_structure": "a calculated one from the Alexandria database"}, "ground_state": {"method": "r²SCAN", "program": "dft", "energy_above_hull_meV_per_atom": 37, "magnetic_order": "none"}, "notes_on_the_results": {"notes": ["Of the 8.42 that the ions add to the mean permittivity, 2.17 comes from the vibration at 352 cm⁻¹ (kinetic energy 53% Mg and 47% O), 1.44 from that at 368 cm⁻¹ (64% O and 36% Mg) and 0.91 from that at 364 cm⁻¹ (64% O and 35% Mg). The lowest vibration that adds 0.1 or more is at 153 cm⁻¹ (75% Zn and 16% Mg), and adds 0.10. The polar vibrations' mean frequency, weighted by what each adds and taken over inverse squares, is 324 cm⁻¹. That leaves out those under 153 cm⁻¹, which together add only 0.09.", "The lowest optical vibration's kinetic energy is 70% Cd, 13% O and 12% Mg, and the highest one's 92% O.", "The structure's symmetry forbids piezoelectricity."]}, "run_times": {"this_property": ["r²SCAN DFPT Γ-point phonons, permittivity and Born charges with their ground state (32 atoms, 32 k-points, further k-points of its own for the field's response): 2.5 min on 16 vCPUs (AMD EPYC)."]}}